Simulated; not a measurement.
{"formula": "DyFe2Ge2", "space_group": "I4/mmm", "property": "surface energy and work function", "of": {"face": "(1 0 1)", "termination": "half a plane of Dy, with Fe at 0.92 Å beneath it as cut"}, "method": {"name": "r²SCAN on a slab", "program": "our DFT code", "known_error": "In our r²SCAN tests on four faces of Fe and Ni, work functions were 0.25 to 1.0 eV too low, and Fe's mean surface energy matched measurement; other magnets' are untested."}, "notes": ["The slab was started in the crystal's magnetic order, and no other was tried at the face.", "The surface stress is rough: in our test on one face of a metal, it went from 0.8 to 1.9 N/m with the mesh and the thickness.", "The moments are sizes, for each element's outermost atoms, however deep those lie. Each is within a sphere whose radius is about 0.4 of its atom's shortest bond, so a change in that bond at the face changes the value by that alone.", "The cut leaves half of one plane on each side, and a face that ends in a whole plane can have very different values.", "The cut breaks 17.7 Dy–Fe (3.35 Å), 17.7 Dy–Ge (3.03 Å), 8.9 Fe–Fe (2.76 Å) and 8.9 Fe–Ge (2.45 Å) bonds per nm², for the two new faces together.", "The slab is bare and stoichiometric. A learned potential (PET-OMat) chose its cut and starting positions, from which r²SCAN relaxed it. A reconstruction may have been missed, and no other thickness was tried.", "The remaining notes are on the crystal's structure and ground state.", "Dy is calculated as trivalent, with its 4f electrons held in the core, so their moment and levels are left out. Its PAW file is pslibrary's, regenerated with an added f projector that was set by agreement with VASP.", "r²SCAN can give a metal moments that are too large, or that the real one lacks, and can choose the wrong order."], "structure": {"cell": {"a": 3.91, "c": 10.864}, "sites": [["Dy", "2a", 0, 0, 0], ["Fe", "4d", 0, 0.5, 0.25], ["Ge", "4e", 0, 0, 0.386]], "relaxed_in": "r²SCAN", "starting_structure": "a measured one from the Crystallography Open Database", "slab": {"atoms": 30, "thickness_A": 11.0, "surface_cell": {"a": 3.91, "b": 11.55, "gamma": 90.0}}}, "values": {"surface_energy_J_per_m2": 1.67, "work_function_eV": 3.4, "tensile_surface_stress_averaged_over_directions_N_per_m": -0.1, "outer_atoms_move_out_from_slab_middle_A": {"Dy": -0.35}, "moment_within_spheres_of_topmost_atoms_μB": {"Fe": 2.62}, "their_moment_within_spheres_in_the_crystal_μB": {"Fe": 2.76}}, "ground_state": {"method": "r²SCAN", "program": "our DFT code", "energy_above_hull_meV_per_atom": 0, "magnetic_order_without_4f_moments": "ferromagnetic"}, "notes_on_the_results": {"notes": ["Another cut of this face gives 1.67 J/m², as the mean of its two sides."]}, "run_times": {"this_property": ["The learned potential PET-OMat, first guess at the structure, which DFT may not use (5 atoms): 9 s on 4 vCPUs (Intel Xeon).", "The learned potential PET-OMat, screening and relaxations of candidate slabs, 3 runs (at most 96 atoms): from 24 s (1 face) to 2.4 min (12 faces) on 16 vCPUs, summing to 3.4 min.", "Our DFT code, r²SCAN relaxation in a fixed cell, 5 runs (spin-polarised, cell with vacuum, 5 steps): from 14 s (10 atoms, 100 k-points) to 4.3 min (15 atoms, 60 k-points) on 16 vCPUs, summing to 10 min.", "Our DFT code, r²SCAN single point, 7 runs (spin-polarised): from 28 s (5 atoms, 3,528 k-points) to 5.2 min (15 atoms, 196 k-points, cell with vacuum) on 16 vCPUs, summing to 13 min.", "Our DFT code, r²SCAN single point, 3 runs (spin-polarised): from 75 s (5 atoms, 2,352 k-points) to 2.6 min (5 atoms, 2,450 k-points) on 4 vCPUs (Intel Xeon), summing to 5.4 min.", "Together these used 7.5 vCPU-hours.", "These runs were for 5 cuts of its faces together."]}}